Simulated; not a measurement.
{"formula": "Ba9Nb2(N3)N9", "space_group": "P-1", "property": "band gap", "method": {"name": "HSE06, without phonons or spin–orbit coupling, but for the values that name the coupling", "program": "dft", "known_error": "In our tests on 150 semiconductors to which it gave 1 to 4 eV, HSE06 missed the measured gap by 0.3 eV on average, and was up to about 1 eV too narrow in ionic ones."}, "notes": ["HSE06's band edges were sought on its k-mesh, at points where the ground state's bands lie at or near their edges, and where its own levels pointed to a narrower gap. So a place that symmetry doesn't fix is usually taken from those bands, and is only rough.", "Coordinates of k are in the reciprocal axes of the conventional cell.", "The remaining notes are on the crystal's structure and ground state.", "r²SCAN makes azides too stable beside N₂. So an azide can seem stable though the real one would release energy by giving off N₂."], "values": {"band_gap_eV": 2.2, "gap_type": "indirect, but nearly direct", "valence_top_at": "near k = (0.11, 0.18, 0.43)", "conduction_bottom_at": "Γ", "least_direct_gap_eV": 2.23, "least_direct_gap_at": "Γ", "band_gap_with_spin_orbit_eV": 2.19}, "structure": {"cell": {"a": 8.071, "b": 9.693, "c": 12.734, "alpha": 76.91, "beta": 85.91, "gamma": 88.45}, "sites": [["Ba", "2i", 0.0125, 0.1655, 0.0862], ["Ba", "2i", 0.0309, 0.8777, 0.3741], ["Ba", "2i", 0.0433, 0.576, 0.2359], ["Ba", "2i", 0.2326, 0.7994, 0.6501], ["Ba", "2i", 0.2461, 0.4805, 0.4981], ["Ba", "2i", 0.328, 0.9106, 0.1208], ["Ba", "2i", 0.4771, 0.2452, 0.1249], ["Ba", "2i", 0.4871, 0.4366, 0.766], ["Ba", "2i", 0.4915, 0.1192, 0.61], ["Nb", "2i", 0.2282, 0.1384, 0.8399], ["Nb", "2i", 0.238, 0.1965, 0.3783], ["N", "2i", 0.0058, 0.8636, 0.1159], ["N", "2i", 0.0494, 0.3225, 0.4085], ["N", "2i", 0.1771, 0.5732, 0.8873], ["N", "2i", 0.2291, 0.1206, 0.2467], ["N", "2i", 0.2307, 0.5517, 0.9732], ["N", "2i", 0.2368, 0.03, 0.4972], ["N", "2i", 0.2516, 0.2934, 0.7106], ["N", "2i", 0.2863, 0.6907, 0.3231], ["N", "2i", 0.2894, 0.5341, 0.0575], ["N", "2i", 0.2921, 0.9547, 0.8039], ["N", "2i", 0.357, 0.1775, 0.9552], ["N", "2i", 0.445, 0.2991, 0.3785]], "relaxed_in": "r²SCAN", "starting_structure": "a calculated one from the Alexandria database"}, "ground_state": {"method": "r²SCAN", "program": "dft", "energy_above_hull_meV_per_atom": 61, "band_gap_eV": 1.53, "magnetic_order": "none"}, "notes_on_the_results": {"notes": ["At their nearest, the two edges' k-points lie 0.24 Å⁻¹ apart.", "The gap with spin–orbit coupling is HSE06's, less the 0.01 eV that the coupling takes from the gap in r²SCAN on this structure."]}, "run_times": {"this_property": ["HSE06 single point with band energies (46 atoms, 6 k-points, bands at 9 k-points): 94 s on 32 vCPUs (Intel Xeon).", "r²SCAN+SOC single point with band energies (46 atoms, 12 k-points, with a search for the band edges over many further k-points): 78 s on 16 vCPUs (AMD EPYC).", "Together these used 71 vCPU-minutes.", "Of these, the runs added for a study of the band edges with spin–orbit coupling (methods run: r²SCAN+SOC) used 21 vCPU-minutes.", "A calculation may also rest on runs that weren't added for it."]}}